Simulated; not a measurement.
{"formula": "BaAuSb", "space_group": "P6_3/mmc", "property": "surface energy and work function", "of": {"face": "(1 0 -1 2)", "termination": "AuSb, with 2 Ba at 0.52 Å beneath it as cut"}, "method": {"name": "r²SCAN+rVV10 on a slab", "program": "dft", "known_error": "In our r²SCAN tests, work functions were 0.2 eV too low on average and up to 0.7 (37 faces of 16 crystals), and five elements' mean surface energies within 21% of measurement; compounds' are untested."}, "notes": ["Those differ slightly, which adds to the error of any difference between the runs, and can by itself fail a check.", "The surface stress is rough: in our test on one face of a metal, it went from 0.8 to 1.9 N/m with the mesh and the thickness.", "The cut breaks 10.1 Ba–Au (3.61 Å), 10.1 Ba–Sb (3.61 Å) and 3.4 Au–Sb (2.76 Å) bonds per nm², for the two new faces together.", "The slab is bare and stoichiometric. A learned potential (PET-OMat) chose its cut and starting positions, from which r²SCAN+rVV10 relaxed it. A reconstruction may have been missed, and no other thickness was tried.", "The values leave out spin–orbit coupling."], "caution": "The crystal's structure or ground state is in some doubt; see the notes after the results.", "structure": {"cell": {"a": 4.779, "c": 9.3}, "sites": [["Ba", "2a", 0, 0, 0], ["Au", "2c", "1/3", "2/3", 0.25], ["Sb", "2d", "1/3", "2/3", 0.75]], "relaxed_in": "r²SCAN+rVV10", "starting_structure": "a measured one from the Crystallography Open Database", "slab": {"atoms": 30, "thickness_A": 15.5, "surface_cell": {"a": 4.78, "b": 12.45, "gamma": 90.0}}}, "values": {"surface_energy_J_per_m2": 0.74, "work_function_eV": 3.41, "tensile_surface_stress_averaged_over_directions_N_per_m": 0.2, "outer_atoms_move_out_from_slab_middle_A": {"Au": -0.46, "Sb": 0.0}}, "ground_state": {"method": "r²SCAN+rVV10", "program": "dft", "energy_above_hull_meV_per_atom": 0, "magnetic_order": "none"}, "notes_on_the_results": {"notes": ["The remaining notes are on the crystal's structure and ground state.", "Learned potentials relaxed some other structures of this formula and put them higher, and DFT didn't calculate them, so one may still be lower."]}, "run_times": {"this_property": ["The learned potential PET-OMat, first guess at the structure, which DFT may not use (6 atoms): 8 s on 4 vCPUs (Intel Xeon).", "The learned potential PET-OMat, screening and relaxations of candidate slabs, 4 runs (at most 112 atoms): from 20 s (1 face) to 2.9 min (13 faces) on 16 vCPUs (AMD EPYC), summing to 4.3 min.", "r²SCAN+rVV10 relaxation in a fixed cell, 4 runs (cell with vacuum): from 40 s (24 atoms, 40 k-points, 4 steps) to 3.6 min (24 atoms, 32 k-points, 7 steps) on 16 vCPUs (AMD EPYC), summing to 6.1 min.", "r²SCAN+rVV10 single point, 4 runs: from 23 s (12 atoms, 588 k-points) to 82 s (24 atoms, 72 k-points, cell with vacuum) on 16 vCPUs (AMD EPYC), summing to 3.3 min.", "r²SCAN+rVV10 single point, 2 runs (6 atoms): 71 s (1,152 k-points) and 3.1 min (1,260 k-points) on 4 vCPUs (AMD EPYC).", "r²SCAN+rVV10 single point (24 atoms, 84 k-points, cell with vacuum): 1.9 min on 16 vCPUs (AMD EPYC).", "r²SCAN+rVV10 single point with band energies (24 atoms, 72 k-points, bands at 18 k-points, cell with vacuum): 74 s on 16 vCPUs (AMD EPYC).", "Together these used 4.8 vCPU-hours.", "These runs were for 4 cuts of its faces together."]}}